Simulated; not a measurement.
{"formula": "Sc6C2ON2", "space_group": "C2/m", "property": "optical response and colour of a metal", "method": {"name": "r²SCAN", "program": "dft", "known_error": "In our tests on 21 metals, its reflectance near 633 nm missed the measured one by 4 percentage points in the median, but by 19 to 28 in copper, TiN and AuAl₂, and in an earlier test by 38 in VN."}, "notes": ["The spectrum is that of independent particles, without local fields or spin–orbit coupling. The free electrons' damping isn't calculated, but taken as 0.1 eV. The transitions between bands are smeared by 0.1 eV, and their lifetimes, which would smooth peaks and dips, are left out.", "A reflectance is a flat surface's at normal incidence, and the colour is that of its mirror reflection in daylight. They and ε are means over polarisations. The film is free-standing and has that mean ε, and the sunlight is AM1.5G. The sphere is far smaller than the wavelength, and a value for a range is a mean over photon energy."], "structure": {"cell": {"a": 5.626, "b": 9.732, "c": 5.587, "beta": 109.45}, "sites": [["Sc", "4i", 0.2377, 0, 0.763], ["Sc", "8j", 0.2457, 0.1773, 0.2497], ["C", "4g", 0, 0.3345, 0], ["O", "2a", 0, 0, 0], ["N", "4h", 0, 0.1653, 0.5]], "relaxed_in": "r²SCAN", "starting_structure": "a calculated one from the Alexandria database"}, "values": {"unscreened_plasma_energy_of_free_electrons_eV": null, "polarisation_of_plasmon_and_onset": "none, as they are those of the mean ε", "lowest_plasmon_eV": null, "interband_onset_eV": null, "reflectance_percent": {"450 nm": 29, "550 nm": 34, "633 nm": 35, "650 nm": 35}, "permittivity_at_633_nm": {"ε1": 6.5, "ε2": 8.9}, "interband_ε2": {"0.5 eV": 9.1, "0.75 eV": 6.9, "1 eV": 8.4, "1.25 eV": 9.7, "1.5 eV": 10, "2 eV": 8.7, "3 eV": 6.5, "5 eV": 7.9}, "colour_CIELAB": {"L*": 65, "a*": -2, "b*": 5, "C*": 5}, "sunlight_absorbed_by_an_opaque_piece_percent": 65, "daylight_through_a_10_nm_film_percent": 44, "width_of_hyperbolic_range_eV": 0.0, "absorption_of_a_small_sphere_in_water_um2_per_um3": {"400 to 700 nm": 14, "700 to 1350 nm": 4.9}, "mean_interband_ε2_from_800_to_2500_nm": 8.7}, "ground_state": {"method": "r²SCAN", "program": "dft", "energy_above_hull_meV_per_atom": 13, "magnetic_order": "none"}, "notes_on_the_results": {"notes": ["In this method it is a semimetal, whose few free carriers depend on how the Fermi level is smeared. Their plasma energy comes out about 1.3 eV (1.4 at 12° from c, 1.2 at 31° from a and 1.2 along b), which is too rough to count as a value, and the plasmon gets none either.", "Up to 8 eV, the mean ε₂ of the transitions between bands has local peaks of 10 at 1.5 eV and 7.9 at 5.0 eV. It is already over 1 at 0.3 eV, the lowest energy that is looked at, so no onset is given.", "The absorption of a small sphere of it in water has no strong, clear peak between 0.5 and 5 eV, but rises to 37 μm² per μm³ by 5 eV. The sphere's plasmon needs ε₁ near −3.5 and a small ε₂.", "From 7.02 eV to 8 eV, the highest that is looked at, ε₁ is negative for one polarisation and positive for another, and that is the widest of several such stretches. But to count as hyperbolic it has to be larger in size than ε₂ in both, and no such range is 0.05 eV wide. Within that stretch it comes nearest at 7.56 eV, where ε is −1.6 + 5.8i at 39° from c and 0.93 + 4.9i at 19° from a."]}, "run_times": {"this_property": ["r²SCAN single point with independent-particle optics (11 atoms, 8×8×8 k-mesh, 122 bands, k·p interpolation between the k-points): 38 s on 16 vCPUs (AMD EPYC)."]}}